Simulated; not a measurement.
{"formula": "TeSe2O6", "space_group": "R3", "property": "band gap under pressure", "method": {"name": "r²SCAN+rVV10, from cells of slightly less and more volume with the shape and atoms relaxed, at 0 K", "program": "dft", "known_error": "In our tests of r²SCAN on nine mostly stiff crystals without moments, the gap's dE/d ln V was on average 1.0 eV from the measured one and its dE/dP 7 meV per GPa, though a soft crystal's error per GPa can be many times that."}, "notes": ["Its molecules, chains or layers are only weakly bound to one another, so the modulus, and any slope per GPa, is rough.", "The slopes leave out spin–orbit coupling, which can change them.", "The remaining notes are on the crystal's structure and ground state.", "The gap in r²SCAN+rVV10 is typically 20 to 30% too narrow, by our tests.", "With spin–orbit coupling a gap in r²SCAN+rVV10 is usually too narrow, so it needn't be nearer the real one than the gap without."], "caution": "Some of these results are doubtful; see the notes after them.", "values": {"gap_slope_with_pressure_meV_per_GPa": -84.8, "gap_slope_with_log_volume_eV": 2.28, "least_direct_gap_slope_with_log_volume_eV": 2.3, "hydrostatic_bulk_modulus_GPa": 26.9}, "structure": {"cell": {"a": 5.047, "c": 18.81}, "sites": [["Te", "3a", 0, 0, 0], ["Se", "3a", 0, 0, 0.2242], ["Se", "3a", 0, 0, 0.4431], ["O", "9b", 0.0334, 0.6808, 0.9293], ["O", "9b", 0.0342, 0.3524, 0.0712]], "relaxed_in": "r²SCAN+rVV10", "starting_structure": "a calculated one from the Alexandria database"}, "ground_state": {"method": "r²SCAN+rVV10", "program": "dft", "energy_above_hull_meV_per_atom": 113, "band_gap_eV": 1.61, "band_gap_with_spin_orbit_eV": 1.33, "magnetic_order": "none"}, "notes_on_the_results": {"notes": ["With 2% less and more volume (steps of 0.02 in ln V), and the shape and atoms relaxed, the pressure changes by +0.59 and −0.49 GPa, which is a bulk modulus of 26.9 GPa. Each 1% of volume changes a by 0.17% and c by 0.67%.", "The r²SCAN+rVV10 gap changes by −45 meV when squeezed and by +46 meV when stretched, so dE/d ln V is 2.28 eV and dE/dP is −84.8 meV per GPa.", "The least direct gap changes by −46 meV when squeezed and by +46 meV when stretched, so its dE/d ln V is 2.30 eV and its dE/dP is −85.5 meV per GPa.", "A small strain leads to a lower energy, so the structure may be unstable, and these results are for it with its symmetry kept.", "The remaining notes are on the crystal's structure and ground state.", "Another structure of this formula, one from OQMD in space group P2_1/c, whose strongest bonds, judged by their lengths, form a three-dimensional network, lies 34 meV per atom below the crystal."]}, "run_times": {"this_property": ["r²SCAN+rVV10 relaxation in a fixed cell, 5 runs (9 atoms, 320 k-points): from 8 s (1 step) to 27 s (6 steps) on 16 vCPUs (AMD EPYC), summing to 76 s.", "r²SCAN+rVV10 single point with band energies, 3 runs (9 atoms, 81 k-points, bands at 52 k-points): 10 to 12 s each on 4 vCPUs (AMD EPYC), summing to 32 s.", "Together these used 22 vCPU-minutes."]}}